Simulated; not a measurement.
{"formula": "V2Si4O11", "space_group": "P-1", "property": "lattice thermal conductivity", "of": {"temperature_K": 600}, "method": {"name": "the phonons' Boltzmann equation with three-phonon, four-phonon and isotope scattering but none by spins, and wave-like tunnelling between branches, on forces from r²SCAN+U", "program": "The DFT code, phono3py 4.13 and FourPhonon 1.3, with our own scripts for the force constants", "known_error": "In our test of r²SCAN near 300 K on 7 crystals with such strongly damped phonons, it was typically a factor of 1.4 from the measured value, and mostly too low. None of those was a metal or a magnet, or held hydrogen."}, "notes": ["The crystal is taken as perfectly ordered, and any mixing of its elements on one kind of site, as in a solid solution, would usually lower the conductivity, and greatly if their masses differ widely.", "The conductivity is a mean over directions, for the perfect lattice as it is at 0 K, whether or not that survives to this temperature.", "The force constants were fitted to the forces in 142 randomly displaced supercells, with Born charges found by perturbation theory with PBEsol+U, on the crystal as relaxed in that, with a U of 2.4 eV on V.", "The forces are those of the antiferromagnetic state that was calculated, at 0 K. Heat that the spins carry is left out, and so is their scattering of phonons. That scattering would lower the lattice's part, above all where the spins are disordered. In our test at 300 K, MnF₂, MnO and MnTe, and NiO and Fe₂O₃ with a U, came out at 0.7 to 1.4 times their measured conductivities, but Cr₂O₃ at 3.4 times.", "The strongest bonds set the cubic forces' share, which says little of a loosely held atom.", "The carriers' medians are weighted by the heat that each mode carries, and that of the free path needn't be the product of the other two. These medians follow whichever modes still carry the heat, so more scattering can raise them.", "Branches are counted from the lowest at each wavevector.", "The phonons' mesh has 175 wavevectors, and a listed mode's share of the heat is that of all its equivalent wavevectors together. The modes nearest Γ also stand for the longer waves that the mesh misses, so their shares, and those of the lowest frequencies, depend on the mesh. The four-phonon rates are sampled at random, so the lifetime and share of a mode that is scattered mostly that way can be far off.", "Tunnelling between branches is in the conductivity, and is left out of the shares of the heat and of the medians.", "An element's sites are numbered in the order in which the structure lists them.", "The heat capacity and the diffusivity too are the vibrations' alone.", "Wavevectors q are in the reciprocal axes of the conventional cell.", "The remaining notes are on the crystal's structure and ground state.", "In our tests on oxides, the gap in r²SCAN with a U missed measured ones by 0.5 eV on average, and was about as often too wide as too narrow.", "r²SCAN+U can choose the wrong magnetic order, or give one to a crystal that really has none."], "caution": "Some of these results are doubtful; see the notes after them.", "values": {"conductivity_W_per_m_K": 2.0, "conductivity_by_axis_W_per_m_K": {"a": 2.4, "b": 1.7, "c": 2.1}, "principal_conductivities_W_per_m_K": [1.5, 2.1, 2.5], "isotopically_pure_conductivity_W_per_m_K": 2.0, "conductivity_in_100_nm_grains_W_per_m_K": 1.8, "conductivity_by_axis_within_one_100_nm_grain_W_per_m_K": {"a": 2.3, "b": 1.6, "c": 1.9}, "frequency_below_which_heat_is_carried_in_100_nm_grains_cm-1": {"50%": 72, "90%": 481}, "percent_of_heat_by_the_lowest_three_branches_in_100_nm_grains": 63, "lattice_thermal_diffusivity_mm2_per_s": 0.66, "isochoric_heat_capacity_MJ_per_m3_K": 3.08, "heat_carriers": {"median_free_path_nm": 13, "median_speed_km_per_s": 3.4, "median_lifetime_ps": 3.2, "percent_of_heat_capacity_that_carries_half_the_heat": 0.35}, "frequency_below_which_heat_is_carried_cm-1": {"50%": 66, "90%": 400}, "percent_of_heat_by_frequency_cm-1": {"0 to 100": 70, "100 to 200": 13, "200 to 300": 5, "300 to 400": 2, "400 to 500": 2, "500 to 600": 2, "600 to 700": 1, "over 700": 5}, "percent_of_heat_by_branch": {"1": 23, "2": 26, "3": 19, "4": 2, "5": 2, "6": 2, "7 to 102": 26}, "modes_that_carry_the_most_heat": [{"branch": 1, "at": "q = (0, 0, 1/5)", "equivalent_wavevectors": 2, "frequency_cm-1": 26, "speed_km_per_s": 3.3, "lifetime_ps": 24, "percent_of_heat": 4.7}, {"branch": 3, "at": "q = (0, 0, 1/5)", "equivalent_wavevectors": 2, "frequency_cm-1": 66, "speed_km_per_s": 7.2, "lifetime_ps": 4.5, "percent_of_heat": 4.2}, {"branch": 2, "at": "q = (1/7, −1/5, 0)", "equivalent_wavevectors": 2, "frequency_cm-1": 48, "speed_km_per_s": 4.3, "lifetime_ps": 11, "percent_of_heat": 4.0}, {"branch": 3, "at": "q = (1/7, 0, 0)", "equivalent_wavevectors": 2, "frequency_cm-1": 57, "speed_km_per_s": 7.7, "lifetime_ps": 3.2, "percent_of_heat": 3.0}, {"branch": 3, "at": "q = (0, 1/5, −1/5)", "equivalent_wavevectors": 2, "frequency_cm-1": 76, "speed_km_per_s": 5.9, "lifetime_ps": 4.1, "percent_of_heat": 2.8}, {"branch": 3, "at": "q = (0, 1/5, 0)", "equivalent_wavevectors": 2, "frequency_cm-1": 61, "speed_km_per_s": 5.7, "lifetime_ps": 4.0, "percent_of_heat": 2.7}, {"branch": 2, "at": "q = (1/7, 0, −1/5)", "equivalent_wavevectors": 2, "frequency_cm-1": 47, "speed_km_per_s": 4.8, "lifetime_ps": 5.5, "percent_of_heat": 2.2}, {"branch": 2, "at": "q = (−1/7, 1/5, 1/5)", "equivalent_wavevectors": 2, "frequency_cm-1": 57, "speed_km_per_s": 3.9, "lifetime_ps": 8.7, "percent_of_heat": 2.1}], "heat_capacity_weighted_anharmonic_linewidth_percent_of_frequency": 5.4, "cubic_forces_at_classical_thermal_displacements_percent_of_harmonic": 19, "four_phonon_percent_of_heat_carrying_phonons_scattering": 19, "tunnelling_percent_of_conductivity": 42}, "structure": {"cell": {"a": 6.898, "b": 7.203, "c": 8.527, "alpha": 100.02, "beta": 102.67, "gamma": 102.69}, "sites": [["V", "2i", 0.136, 0.3758, 0.1141], ["V", "2i", 0.3656, 0.6223, 0.8873], ["Si", "2i", 0.01, 0.2116, 0.7246], ["Si", "2i", 0.2789, 0.6205, 0.4801], ["Si", "2i", 0.2723, 0.9832, 0.1073], ["Si", "2i", 0.4494, 0.2242, 0.7124], ["O", "2i", 0.073, 0.4147, 0.8741], ["O", "2i", 0.1398, 0.7713, 0.4405], ["O", "2i", 0.0883, 0.9652, 0.1978], ["O", "2i", 0.1959, 0.7972, 0.9474], ["O", "2i", 0.1736, 0.4215, 0.3369], ["O", "2i", 0.2071, 0.1626, 0.6811], ["O", "2i", 0.3003, 0.5878, 0.662], ["O", "2i", 0.3222, 0.2017, 0.0734], ["O", "2i", 0.4406, 0.581, 0.1299], ["O", "2i", 0.4999, 0.728, 0.453], ["O", "2i", 0.4732, 0.9565, 0.2311]], "relaxed_in": "r²SCAN+U (U = 1 eV on V)", "starting_structure": "a calculated one from the Alexandria database"}, "ground_state": {"method": "r²SCAN+U", "program": "dft", "energy_above_hull_meV_per_atom": 89, "magnetic_order": "antiferromagnetic", "kind_of_order_is_decided_in_this_method": false}, "notes_on_the_results": {"notes": ["The direction of the lowest principal value lies 19° from the normal to a and c.", "The conductivity would be 18% higher without four-phonon scattering, and unchanged in the relaxation-time approximation.", "Our own correction for the longest sound waves, which phono3py's mesh samples poorly, gives 11% of the conductivity.", "The grains' walls are taken to scatter every phonon. The conductivity in grains includes 0.85 W/(m K) of tunnelling, which was calculated again with the walls' scattering added to the modes' widths. The values by axis within one grain include tunnelling.", "Tunnelling isn't calculated again for the mean values without four-phonon scattering and with one isotope of each element, but is held at 0.85 W/(m K).", "By the fitted force constants, the lowest optical mode at Γ is 82 cm⁻¹, with 76% of its kinetic energy on O (24% on O11 and 20% on O10) and 20% on Si; and the lowest mode of the waves that double the cell, at q = (0, 0, 1/2), is 55 cm⁻¹, moving the atoms mostly along a, with 42% of its kinetic energy on O, 34% on V (17% on V1 and 17% on V2) and 24% on Si. A mode can be low because its atoms are heavy, so these shares needn't show which atom is held most loosely.", "At 600 K its phonons are strongly damped. Heat then also shifts their frequencies, which is left out, and can change the value by a third or more.", "A separate calculation of its harmonic spectrum, by frozen waves, found no imaginary mode at its own wavevectors.", "The remaining notes are on the crystal's structure and ground state.", "The magnetic order is undecided, since the lowest states are too close to rank with confidence.", "The gap depends on the order: in r²SCAN+U and on the same k-points, another state, with a net moment of 4.0 μB per formula unit, has a gap that is 0.16 eV narrower."]}, "run_times": {"this_property": ["Drawing of randomly displaced supercells: 8 s on 4 vCPUs (AMD EPYC).", "r²SCAN+U single point, 30 runs (spin-polarised): from 4 s (102 atoms, 4 k-points) to 15 s (136 atoms, 6 k-points) on one H100 GPU, summing to 3.1 min.", "r²SCAN+U single point, 67 runs (spin-polarised): from 62 s (102 atoms, 4 k-points) to 15 min (136 atoms, 4 k-points) on 4 vCPUs, summing to 4.8 h.", "r²SCAN+U single point, 49 runs (spin-polarised): from 32 s (102 atoms, 4 k-points) to 8.0 min (170 atoms, 3 k-points) on 16 vCPUs, summing to 1.9 h.", "PBEsol+U single point, 2 runs (34 atoms, spin-polarised): 51 s (36 k-points) and 5.0 min (120 k-points) on 4 vCPUs.", "PBEsol+U single point (34 atoms, 36 k-points, spin-polarised): 17 s on 16 vCPUs (AMD EPYC).", "PBEsol+U search for the lowest filling of the orbitals (34 atoms, 8 k-points, spin-polarised, light settings): 71 s on 4 vCPUs (AMD EPYC).", "PBEsol+U relaxation (34 atoms, 36 k-points, spin-polarised, 7 steps): 3.2 min on 4 vCPUs (Intel Xeon 6975P-C).", "PBEsol+U single point with band energies, 2 runs (34 atoms, 120 k-points, spin-polarised): 6 s (bands at 45 k-points) and 6 s (bands at 77 k-points) on one H100 GPU.", "PBEsol+U DFPT permittivity and Born charges with their ground state (34 atoms, 45 k-points, 96-point k-mesh for the field's response in a reduced basis, spin-polarised): 21 min on 16 vCPUs (AMD EPYC).", "phono3py and FourPhonon, phonon Boltzmann transport with three-phonon scattering and randomly sampled four-phonon processes, after a fit of force constants to given forces (34 atoms, 175 three-phonon q-points): 36 min on 32 vCPUs (AMD EPYC).", "Together these used 74 vCPU-hours and 3.3 min of an H100."]}}